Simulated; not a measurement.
{"film": "amorphous In–Ga–Zn oxide (In:Ga:Zn = 2:1:2)", "defect": "one added H", "method": "Plane-wave PAW DFT in VASP 6.6.1, with the potentials In_d, Ga_d_GW, Zn, O and H, at 450 eV, in a periodic amorphous cell of about 72 metal atoms, made self-consistent at the one k-point (¼, ¼, ¼). Each run begins with a rough one in PBEsol, which in a charged cell gives a BRMIX warning, as it starts from neutral atoms. Every run is a single point at a structure that r²SCAN relaxed in our DFT code, in a cell that a learned potential had quenched. A defect's structure is a minimum from a search about one site. It needn't be the lowest there, nor its charge the stable one. The cell has one defect for about 100 O, and a uniform background cancels any charge. Its O are matched to the perfect film's by the least movement, which also names any vacant site, and a distance from the defect is from the nearest of that site and its H. r²SCAN and LAK are meta-GGAs, and HSE06 is a screened hybrid. A shift is a core electron's binding energy, as XPS sees it, less its element's mean in the perfect cell. An initial-state shift has no hole, and is that of the depth of r²SCAN's 1s level, for the metals too. A shift with the hole comes from the cost in total energy of taking an electron from one atom's O 1s, In 3d, Ga 2p or Zn 2p shell and out of the cell, while the valence electrons relax, without spin, and the atoms and the other core electrons are held. That cost less the 1s level's depth is set against its mean over eight O, or two atoms of that metal, drawn at random from the perfect cell, and the difference is added to the initial-state shift. A defect's cell is aligned with the perfect one on the levels of the half of the atoms that lie furthest from the defect. The atoms described are any hydroxyl's O, the nearest metal to any H on metal and, where electrons are trapped, the nearby metal or pair of metals whose spheres gain most s electrons in r²SCAN. Beside an H, those must also match the metals that hold the electrons in our DFT code. If that leaves no O or no metal, the most changed one is added, which is that within 4 Å whose 1s level the defect moves most, up or down. In, Ga and Zn count as bonded to O within 2.65, 2.35 and 2.5 Å, and to H within 2.45, 2.2 and 2.25, and H to O within 1.3.", "film's_making": "The film is modelled by 7 cubic, periodic and stoichiometric cells of 161 atoms, with no surface and no hydrogen of their own. A learned potential cooled each from a melt, at 10 K/ps from 1,900 to 700 K, at no pressure. 1 more of this film's cells was dropped for beginning to crystallise. r²SCAN relaxed the cells to zero pressure, though a cube keeps a shear stress of about 1 GPa, and aged them: it put a vacancy (neutral, and +2) or a proton at each O, or a hydride beside each metal atom, relaxed, undid that and relaxed again, and kept any form that was over 0.04 eV lower with no O–O or metal–metal bond. A wider search can still find lower ones. A sputtered or ALD film isn't made so, and its structure may differ.", "known_errors": "An initial-state shift can have the wrong sign beside a defect: in our first 450 or so defects, r²SCAN's hole added 0.4 to 1.0 eV at a hydroxyl, and took 0.3 to 1.0 eV from a metal with trapped electrons, 0.2 ± 0.1 from a hydride's metal and 0.1 ± 0.2 from an O beside a vacancy. Beside a charged defect that was alone, with no free carriers, the shifts would be roughly 0.2 eV higher for each positive charge and lower for each negative one, which can be 100% of them, and that isn't added. The few drawn atoms leave the zero of the shifts with a hole unsure by about 0.04 eV, or 8% of a shift of 0.5 eV. In five defects' cells, a cutoff of 600 eV or four k-points moved r²SCAN's shifts by at most 0.01 eV, or 2% of their mean size. Between gases, such shifts were within about 5% of those of PySCF with all electrons, though each metal had only two or three gases. No larger cell was tried, and no second code has repeated a film.", "lab_check": "Against hydroxyls' measured O 1s shifts in eight crystalline hydroxides and oxyhydroxides, r²SCAN's were 14% (0.16 eV) off on average, mostly too small, which passes our bar of 25%. LAK's and HSE06's were 12% off. In amorphous InGaZnO₄, ZnGa₂O₄ and ZnAl₂O₄, seven separations of O 1s from a metal's line, less the same in that metal's own oxide, were 92% (0.23 eV) off in r²SCAN, which misses that bar, though the sources themselves scatter by 0.1 to 0.3 eV. The shifts of metal–metal bonds in GaSe and InSe had the right sign and were 33% too small, but are too few for a test. No shift at a vacancy or a hydride was checked.", "series": "XPS shifts: added H atoms in amorphous In–Ga–Zn oxide (In:Ga:Zn = 2:1:2)", "cell": {"name": "cell 6, site 117", "atoms_with_no_defect": "In28 Ga14 Zn28 O91", "side_Å": 12.82, "film's_density_g/cm³": 6.03}, "charge": "−1", "hydrogen_is": "a hydroxyl", "atoms_within_4_Å_of_the_defect_or_described_below,_by_their_numbers_in_this_cell,_xyz_in_Å": "H 161: 0.00 0.00 0.00; O 111: 0.44 -0.60 0.67; O 149: -0.34 1.07 -1.28; Ga 28: 0.73 0.42 2.15; Zn 66: 1.19 -1.95 -0.59; O 117: -0.40 -2.03 -1.71; O 144: -2.65 0.75 0.28; O 71: -0.26 1.95 2.09; In 18: -0.29 -0.21 -2.90; O 75: 2.54 -0.77 -1.51; Zn 53: -2.25 1.62 -1.40; In 16: 1.23 2.45 -1.76; Zn 56: -2.02 2.23 1.37; O 122: 2.42 1.04 2.57; O 97: -3.03 -2.11 0.67; O 82: 0.37 -0.45 3.72; Ga 39: -3.66 -0.40 1.16", "about_this_form": ["This form is a minimum in r²SCAN, but not in HSE06. Relaxing it in HSE06 in our DFT code led to another structure, with a move of 0.5 Å. All values here, HSE06's included, are at r²SCAN's structure.", "A wider search in r²SCAN has since found a lower form at this site and charge.", "Its H is bonded as at charge +1, and metals nearby trap the two further electrons. Except in Ga-rich films with no In, such forms nearly always lie over their site's form at +1 in HSE06, even with the Fermi level at the conduction edge.", "The film doesn't go back once this defect is undone, so its changes include a lasting rearrangement."], "atoms": [{"line": "O 1s of atom 111", "is": "a hydroxyl's O", "neighbours_(and_how_many_O_each_metal_has)": "Ga at 1.82 Å (4 O), Zn at 1.99 Å (4 O); H at 1.000 Å", "from_the_defect_Å": 1.0, "in_the_perfect_film": "Ga at 1.81 Å (4 O), Zn at 2.00 Å (4 O), In at 2.11 Å (5 O)", "moved_from_there_Å": 0.36, "initial-state_shift_in_r²SCAN_eV": 0.32, "of_which_the_change_from_the_perfect_film_eV": 0.71, "shift_with_the_hole_eV": {"r²SCAN": 1.22, "LAK": 1.31, "HSE06": 1.23}}, {"line": "In 3d of atom 16", "is": "a metal with a share of the trapped electrons", "neighbours": "O at 2.14, 2.15 and 2.35 Å; nearest metal Zn at 2.71 Å", "from_the_defect_Å": 3.26, "in_the_perfect_film": "O at 2.04, 2.09, 2.11, 2.11 and 2.12 Å; nearest metal Zn at 2.90 Å", "moved_from_there_Å": 4.41, "s_electrons_gained_in_r²SCAN": 0.23, "initial-state_shift_in_r²SCAN_eV": 0.26, "of_which_the_change_from_the_perfect_film_eV": 0.99, "shift_with_the_hole_eV": {"r²SCAN": -0.31, "LAK": -0.34, "HSE06": -0.38}}], "other_atoms_within_4_Å": {"columns": "the atom (and its neighbours), its distance from the defect in Å, its initial-state shift in r²SCAN, and the change in that from the perfect film, in eV", "rows": ["O 149 (In2Zn) 1.70 -0.22 0.49", "Ga 28 (4 O) 2.31 -0.33 0.21", "Zn 66 (4 O) 2.36 -0.05 0.12", "O 117 (In2Zn) 2.68 -0.62 0.11", "O 144 (GaZn2, was InGaZn2) 2.77 -0.77 -0.45", "O 71 (InGaZn) 2.87 -0.17 0.03", "In 18 (5 O, was 4 O) 2.92 0.05 0.38", "O 75 (GaZn2) 3.06 -0.03 -0.08", "Zn 53 (4 O, was 5 O) 3.11 0.15 0.37", "Zn 56 (4 O, was 5 O) 3.31 -0.43 -0.34", "O 122 (In2GaZn, was In2Ga) 3.68 0.08 0.24", "O 97 (Ga3, was InGa2) 3.75 0.35 0.06", "O 82 (InGaZn) 3.77 -0.26 0.10", "Ga 39 (4 O) 3.86 -0.07 -0.27"]}, "initial-state_shifts_in_r²SCAN_of_the_cell's_90_O_other_than_a_hydroxyl's": {"mean_change_from_the_perfect_film_of_the_8_within_4_Å_eV": 0.06, "greatest_eV": {"here": 0.73, "at_the_same_sites_in_the_perfect_film": 0.73}, "number_over_+0.8_eV": {"here": 0, "at_the_same_sites_in_the_perfect_film": 0}}, "rough_addition_to_the_shifts_beside_the_defect_if_it_were_alone,_with_no_background_or_free_carriers,_as_a_point_charge_in_the_film's_calculated_static_permittivity_eV": -0.2, "mean_seconds_for_one_hole_on_16_vCPUs,_with_the_last_two_starting_from_r²SCAN's_orbitals": {"the start in PBEsol": 198, "r²SCAN": 334, "LAK": 504, "HSE06": 2232}, "run_times": ["r²SCAN ground state, with core levels and field gradients, in VASP, 2 runs (161 to 162 atoms): 481 to 952 s each on 16 vCPUs (AMD EPYC, Intel Xeon).", "single points with a core hole in r²SCAN, then LAK, then HSE06, in VASP, 2 runs (162 atoms): 2,891 to 3,650 s each on 16 vCPUs (AMD EPYC).", "LAK ground state, with core levels and field gradients, in VASP (162 atoms): 772 s on 16 vCPUs (Intel Xeon).", "HSE06 ground state, with core levels and field gradients, in VASP (162 atoms): 2,316 s on 16 vCPUs (Intel Xeon)."]}